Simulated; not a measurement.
{"formula": "SrAu3Sb2", "space_group": "P-1", "property": "Mössbauer parameters", "of": {"nucleus": "121Sb"}, "method": {"name": "r²SCAN+rVV10", "program": "dft", "known_error": "In our tests its isomer shifts missed 16 measured ones by 0.5 mm/s on average, and its quadrupole couplings missed 83 measured ones of various elements, three of them Sb's, by 10% in the median."}, "notes": ["The parameters are for atoms at rest. Velocities are for the γ ray of 37.13 keV. The coupling is eQVzz, for the ground level's tabulated quadrupole moment Q of −543 mb (Stone, IAEA, INDC(NDS)-0833, 2021). A site's number counts its element's sites in the structure's order.", "The isomer shift is against InSb, from the density at the nucleus by a straight line that is fitted to the measured shifts of 16 sites. In our tests that line put InSb itself at +0.47 mm/s, and not at zero. How well it ranks similar crystals hasn't been tested.", "Spin–orbit coupling is left out, which can move the gradients at and beside Au and Sb. In our tests it moved some heavy elements' by next to nothing, and Bi's in Bi₂Se₃ by over half."], "caution": "The crystal's structure or ground state is in some doubt; see the notes after the results.", "values": {"sites": {"Sb1": {"isomer_shift_mm_per_s": 0.34, "quadrupole_coupling_mm_per_s": 4.13, "Vzz_1e21_V_per_m2": -9.41, "asymmetry": 0.49, "Vzz_axis": "at 83° to its shortest bond (to Au)"}, "Sb2": {"isomer_shift_mm_per_s": -0.19, "quadrupole_coupling_mm_per_s": -8.08, "Vzz_1e21_V_per_m2": 18.4, "asymmetry": 0.11, "Vzz_axis": "towards a neighbouring Sb"}}, "mean_isomer_shift_mm_per_s": 0.07}, "structure": {"cell": {"a": 4.884, "b": 7.717, "c": 8.737, "alpha": 112.84, "beta": 104.41, "gamma": 93.79}, "sites": [["Sr", "2i", 0.1407, 0.1031, 0.3068], ["Au", "2i", 0.177, 0.3908, 0.0753], ["Au", "2i", 0.324, 0.5817, 0.6303], ["Au", "2i", 0.3353, 0.2659, 0.7551], ["Sb", "2i", 0.205, 0.6971, 0.3754], ["Sb", "2i", 0.3728, 0.809, 0.9759]], "relaxed_in": "r²SCAN+rVV10", "starting_structure": "a calculated one from the Alexandria database"}, "ground_state": {"method": "r²SCAN+rVV10", "program": "dft", "energy_above_hull_meV_per_atom": 58, "magnetic_order": "none"}, "notes_on_the_results": {"notes": ["By Löwdin's projections, Sb1's valence shell holds 1.63 s and 3.74 p electrons, of which the p orbital along the axis of Vzz holds 1.31 electrons, and the two across it 1.21 each on average; Sb2's valence shell holds 1.65 s and 3.66 p electrons, of which the p orbital along the axis of Vzz holds 1.05 electrons, and the two across it 1.30 each on average. These counts move charge from anions to cations, so they compare only between sites with like neighbours, and to about 0.03 electron. In our tests such counts followed large changes of a gradient, but not always those of about 10%. In a few test crystals an s electron was worth about −19 mm/s of shift, and a p electron +1.", "The remaining notes are on the crystal's structure and ground state.", "The crystal's relaxation moved far from the starting structure."]}, "run_times": {"this_property": ["r²SCAN+rVV10 single point with electric field gradients, 2 runs (12 atoms): 32 s (360 k-points) and 50 s (728 k-points) on 16 vCPUs (AMD EPYC).", "r²SCAN+rVV10 single point (12 atoms, 360 k-points): 44 s on 16 vCPUs (AMD EPYC).", "Together these used 34 vCPU-minutes."]}}